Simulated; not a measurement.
{"formula": "In2GaSe4", "space_group": "I-42m", "property": "plasma frequency and Fermi velocity", "method": {"name": "r²SCAN+rVV10", "program": "The DFT code and BoltzTraP2 26.3.1", "known_error": "In our tests on 28 metals, its plasma frequencies missed the measured ones by 13% in the median and were mostly too high, most of all in the magnets Fe and FeSn, at 1.7 and 2.6 times the measured."}, "notes": ["BoltzTraP2 interpolated the bands from 641 irreducible k-points. The sums over the Fermi surface are at 300 K, without spin–orbit coupling. The plasma frequency is Drude's, unscreened. All electrons are taken to have one mean free path λ, which isn't calculated. Correlations that make electrons heavier are left out."], "structure": {"cell": {"a": 6.488, "c": 9.48}, "sites": [["In", "4d", 0, 0.5, 0.25], ["Ga", "2a", 0, 0, 0], ["Se", "8i", 0.2404, 0.2404, 0.1032]], "relaxed_in": "r²SCAN+rVV10", "starting_structure": "a calculated one from the Alexandria database"}, "values": {"plasma_frequency_eV": 3.11, "rms_fermi_velocity_1e5_m_per_s": 5.82, "resistivity_times_mean_free_path_1e-16_ohm_m2": 31.3, "lowest_plasma_frequency_eV": 2.07, "highest_plasma_frequency_eV": 3.51, "resistivity_times_mean_free_path_along_best_axis_1e-16_ohm_m2": 26.0, "resistivity_times_mean_free_path_along_worst_axis_1e-16_ohm_m2": 53.4}, "ground_state": {"method": "r²SCAN+rVV10", "program": "dft", "energy_above_hull_meV_per_atom": 107, "magnetic_order": "none"}, "notes_on_the_results": {"notes": ["The plasma frequency is 3.51 eV in the ab plane and 2.07 along c, with a root mean square of 3.11. On their own k-mesh, these sums have 0.31 states per eV and atom at the Fermi level.", "The resistivity times λ is 26.0 × 10⁻¹⁶ Ω m² in the ab plane and 53.4 along c, with a harmonic mean of 31.3."]}, "run_times": {"this_property": ["r²SCAN+rVV10 single point with band energies (7 atoms, 6×6×6 k-mesh, bands at 40 k-points): 16 s on 4 vCPUs (AMD EPYC).", "r²SCAN+rVV10 single point with band energies, 6 runs (7 atoms, 6×6×6 k-mesh): from 10 s (bands at 102 k-points) to 29 s (bands at 320 k-points) on 16 vCPUs (AMD EPYC), summing to 1.9 min.", "BoltzTraP2, band interpolation and Boltzmann transport, 4 runs (7 atoms, 2 bands): from 4 s (40 irreducible k-points) to 8 s (641 irreducible k-points) on 4 vCPUs (AMD EPYC), summing to 21 s.", "Together these used 33 vCPU-minutes."]}}